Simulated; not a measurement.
{"formula": "CaInVCl6", "space_group": "P312", "property": "effective masses", "method": {"name": "r²SCAN+U+rVV10 without spin–orbit coupling or phonons, as the bare bands' conductivity masses, averaged over each edge's carriers at 300 K", "program": "The DFT code and BoltzTraP2 26.3.1"}, "notes": ["A carrier's mass is the harmonic mean over directions.", "The distance to the next band is the least at one k-point, among the states within 0.1 eV of the edge.", "A density-of-states mass is that of one band with both spins which would hold as many carriers.", "Spin–orbit coupling on its heavy atoms can change the masses markedly.", "The moments are held in their order, which a real crystal may have lost at 300 K. Another order, even of nearly the same energy, can halve or double a heavy mass.", "These masses can depend strongly on the U, and with the same U two codes differed by a quarter in one of our tests. Real carriers in such a crystal may hop as small polarons, which are left out.", "Coordinates of k are in the reciprocal axes of the conventional cell.", "The remaining notes are on the crystal's structure and ground state.", "In our tests on five chlorides and bromides, the gap in r²SCAN with a U was up to 1.5 eV too narrow.", "r²SCAN+U+rVV10 can choose the wrong magnetic order, or give one to a crystal that really has none."], "caution": "Some of these results are doubtful; see the notes after them.", "structure": {"cell": {"a": 6.707, "c": 6.599}, "sites": [["Ca", "1a", 0, 0, 0], ["In", "1d", "1/3", "2/3", 0.5], ["V", "1e", "2/3", "1/3", 0], ["Cl", "6l", 0.3691, 0.0485, 0.7882]], "relaxed_in": "r²SCAN+U+rVV10 (U = 1 eV on V)", "starting_structure": "a calculated one from the Alexandria database"}, "values": {"electron_mass_mₑ": 18, "electron_masses_by_direction_mₑ": {"in the ab plane": 36, "along c": 8.8}, "electron_density_of_states_mass_mₑ": 9.6, "effective_density_of_conduction_states_at_300_K_per_cm3": 7.5e+20, "conduction_bottom_at": "Γ", "distance_to_the_next_conduction_band_of_its_spin_eV": 1.22, "distance_to_the_conduction_bottom_of_the_other_spin_eV": 1.2, "hole_mass_mₑ": 1.1, "hole_masses_by_direction_mₑ": {"in the ab plane": 1.4, "along c": 0.7}, "hole_density_of_states_mass_mₑ": 1.5, "effective_density_of_valence_states_at_300_K_per_cm3": 4.6e+19, "valence_top_at": "A", "distance_to_the_next_valence_band_of_its_spin_eV": 0.72, "distance_to_the_valence_top_of_the_other_spin_eV": 0.0}, "ground_state": {"method": "r²SCAN+U+rVV10", "program": "dft", "energy_above_hull_meV_per_atom": 115, "magnetic_order": "ferromagnetic", "kind_of_order_is_decided_in_this_method": false}, "notes_on_the_results": {"notes": ["HSE06 puts the conduction bottom near k = (0.34, 0.33, 0.02), so the electrons' masses may differ from these.", "The gap of these bands, 0.78 eV, is well under HSE06's, 1.76, but HSE06 can overstate the gaps of such compounds, so either may be the nearer.", "The remaining notes are on the crystal's structure and ground state.", "The magnetic order is undecided, since the lowest states are too close to rank with confidence."], "on_the_method": {"known_error": "We have no test on magnets or on bands as narrow as its electrons', whose masses depend strongly on the functional and the U, and whose real carriers often hop as small polarons."}}, "run_times": {"this_property": ["r²SCAN+U+rVV10 single point with band energies, 5 runs (9 atoms, 150 k-points, spin-polarised): from 14 s (bands at 37 k-points) to 80 s (bands at 320 k-points) on 16 vCPUs (Intel Xeon), summing to 3.7 min.", "r²SCAN+U+rVV10 single point with band energies (9 atoms, 150 k-points, bands at 1 k-point, spin-polarised): 34 s on 4 vCPUs (Intel Xeon).", "BoltzTraP2, band interpolation and Boltzmann transport (9 atoms, 3 bands, 226 irreducible k-points): 4 s on 4 vCPUs (Intel Xeon).", "Together these used 61 vCPU-minutes."]}}